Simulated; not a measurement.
{"step": "AlCl* → Al* + Cl*", "face": "RhAl(110)", "about": "Part of a network of reactions for the thermal atomic layer deposition of RhAl on itself. The slab was cut from the crystal at rev-vdW-DF2's lattice (a = 2.990 Å), and is 6.4 Å thick, with its lowest 50% of atoms held and Al and Rh outermost. In rev-vdW-DF2 it had the lowest surface energy of 8 endings of 5 low-index faces that aren't polar, each in its smallest cell, at chemical potentials midway between those of the film's equilibria with its two neighbouring solids. In rev-vdW-DF2's tests of this slab with Cl, CO and an adatom, a finer k-mesh than the energies' moved an energy of adsorption by up to 0.04 eV (2.3%), a wider cell (where the site was the same) by 0.009 eV (0.5%), and more held layers by 0.06 eV (3.7%), where the percentages are of those energies' mean size.", "method": "Plane-wave PAW DFT in our DFT code. rev-vdW-DF2 made the structures and vibrations, from starts that learned potentials proposed, and r²SCAN+rVV10, optB88-vdW and RPBE are single points on those structures. optB88-vdW is close kin to rev-vdW-DF2, so their agreement shows little, and RPBE has no dispersion, so it binds large fragments too weakly. A star marks what is adsorbed. Each fragment is alone in its cell on a clean face, where a film that grows is crowded and rough. Energies are electronic, with no zero-point energy unless they say so. The slab is Al32Rh32, with its lowest 32 atoms held, in a cell of 1.01 nm² by 22.5 Å, with a dipole correction. Its k-mesh is 2×2 shifted for structures and 3×3 for energies, which are extrapolated from a Gaussian smearing of 0.2 eV. Each energy had a search for lower electronic states. rev-vdW-DF2's also tested for a magnet, and the other methods have spin only where it found one. Wavenumbers are with the slab held still, so by the reduced mass the stretch of a bond to one of its atoms is too low, by up to about half where that atom is much the lighter. Reactants and products are each at their lowest found, and apart, from runs that aren't among those timed here. Free molecules and solids were relaxed in rev-vdW-DF2 too, in cells and meshes of their own, and each method has one cutoff for them and the slab. Atoms count as bonded within 1.22 times the sum of their covalent radii plus 0.1 Å, and hollows of different stacking aren't told apart.", "search": "The learned potential PET-MAD began 18 scans and 40 guesses with the bonds half made, and refined the lowest, which it also tried at 24 other places. Another learned potential climbed from 32 copies of the lowest tops. DFT tried 3 of the lowest paths, and a lower one may exist. Moves between sites and conformers are taken to be faster than the step. One calculator jumped between all these structures, which is the likely cause of any warning on its trajectory's energy.", "known_errors": ["Against 15 barriers of small molecules on Ru, Rh, Ir and NiAl, derived from measurements (three are those of functionals that match molecular beams, one of them RPBE), the mean absolute error was 0.41 eV (46% of the mean size) in rev-vdW-DF2, 0.50 (55%) in r²SCAN+rVV10, 0.35 (39%) in optB88-vdW and 0.16 (18%) in RPBE. On average rev-vdW-DF2 put the 7 from the gas 0.56 eV (77%) too low, the 5 splittings on the surface 0.29 eV (31%) too low and the 3 recombinations 0.28 eV (22%) too high. In rev-vdW-DF2, 29 differences between them of over 0.2 eV (0.87 on average) were 58% off, and 86% had the right sign. So rev-vdW-DF2 missed our pass mark (0.2 eV and 25%, with differences under 50% off and 85% right in sign). RPBE met it. Trends between faces are barely tested. No measured case had a halogen, a precursor or a large ligand, or was on Mo or a silicide.", "In all 26 whole reactions that were checked against tabulated enthalpies (of metal halides, carbonyls and RuO₄), all four methods put the way from the gaseous precursor to the film too far uphill, by a mean 1.6 to 1.9 eV a molecule (47% to 57% of the mean size). Their spread doesn't show this error, and how it's shared among the steps is unknown.", "A random 162 steps were searched again on PET-MAD alone, about three times as hard and from another seed. In rev-vdW-DF2 its top was over 0.1 eV lower (about 14% of a typical barrier) in 24, and that much higher in 11. Only 10 of the lower ones were converged saddles that lead to the products, and those were at most 0.5 eV lower.", "As a test of the program alone, VASP made r²SCAN+rVV10 single points on the same structures for 1099 steps of smaller fragments without spin. Its barriers differed from our DFT code's by a mean 0.004 eV (0.6% of their mean size), and by at most 0.03."], "outcome": "The top is a saddle that was converged on DFT's forces, with a negative curvature along its mode. DFT relaxations from its two sides gave the structures before and after it. Those could stop at 0.05 eV/Å, so either may be a shelf and no true minimum.", "top_above_the_reactants_eV": {"rev-vdW-DF2": 0.94, "r²SCAN+rVV10": 1.05, "optB88-vdW": 0.96, "RPBE": 1.28, "range": "0.34 eV, 32% of their mean size (0.11 eV without RPBE)"}, "top_above_the_free_molecule_eV": {"rev-vdW-DF2": -2.09, "r²SCAN+rVV10": -2.51, "optB88-vdW": -2.0, "RPBE": -1.4, "range": "1.11 eV, 55% of their mean size (0.51 eV without RPBE)", "signs": "agree"}, "reaction_energy_eV": {"rev-vdW-DF2": 0.78, "r²SCAN+rVV10": 0.82, "optB88-vdW": 0.82, "RPBE": 1.17, "range": "0.39 eV, 43% of their mean size (0.04 eV without RPBE)", "signs": "agree"}, "rates": {"about": "By transition-state theory, at kT/h over the highest in free energy of the top and the two sides, with no tunnelling, diffusion or count of equivalent paths. Where two fragments meet, a constant is per site, and is to be multiplied by both coverages. The adsorbate's atoms vibrate harmonically on a rigid slab, with imaginary modes and those under 50 cm⁻¹ raised to that, which understates the entropy of what is loosely bound.", "°C": [200, 300, 400], "forward": {"rev-vdW-DF2_zero_point_change_to_the_top_eV": -0.02, "rev-vdW-DF2_prefactor_over_the_top_at_300_°C_per_s": "2.1e+12", "log10_rate_constant_per_s": {"rev-vdW-DF2": [2.5, 4.2, 5.4], "r²SCAN+rVV10": [1.3, 3.3, 4.6], "optB88-vdW": [2.2, 4.0, 5.3], "RPBE": [-1.1, 1.3, 2.9], "range": [3.6, 2.9, 2.5], "range_without_RPBE": [1.2, 0.9, 0.8]}}, "backward": {"rev-vdW-DF2_zero_point_change_to_the_top_eV": -0.01, "rev-vdW-DF2_prefactor_over_the_top_at_300_°C_per_s": "5.7e+12", "log10_rate_constant_per_s": {"rev-vdW-DF2": [11.1, 11.4, 11.6], "r²SCAN+rVV10": [10.4, 10.8, 11.1], "optB88-vdW": [11.3, 11.6, 11.8], "RPBE": [11.7, 11.9, 12.0], "range": [1.3, 1.1, 0.9], "range_without_RPBE": [0.9, 0.8, 0.7]}}, "from_the_gas": {"about": "Of an ideal gas that is trapped at every collision, and then either leaves or takes this step, on 15 sites a nm².", "collisions_per_site_and_s_at_10_Pa": [10000.0, 9300.0, 8600.0], "log10_chance_per_collision": {"rev-vdW-DF2": [0.0, 0.0, 0.0], "r²SCAN+rVV10": [0.0, 0.0, 0.0], "optB88-vdW": [0.0, 0.0, 0.0], "RPBE": [0.0, 0.0, 0.0], "range": [0.0, 0.0, 0.0], "range_without_RPBE": [0.0, 0.0, 0.0]}}}, "in_rev-vdW-DF2": {"apart": {"AlCl*": "Al to 2 Al and 2 Rh", "Al*": "Al to 2 Al and 2 Rh", "Cl*": "Cl to 1 Al and 2 Rh"}, "along_the_path": {"before": {"eV_against_the_top_on_the_structures_mesh": -0.91, "parting_Al1–Cl2_Å": 2.1, "bonded": "Al to 2 Al and 2 Rh"}, "top": {"eV_against_the_top_on_the_structures_mesh": 0.0, "parting_Al1–Cl2_Å": 2.81, "bonded": "Al to 2 Al and 2 Rh; Cl to 1 Al"}, "after": {"eV_against_the_top_on_the_structures_mesh": -0.09, "parting_Al1–Cl2_Å": 3.5, "bonded": "Al to 2 Al and 2 Rh; Cl to 1 Al and 2 Rh"}}, "at_the_top": {"bonds_to_the_slab_Å": {"Al1–Rh(s)": [2.41, 2.41], "Al1–Al(s)": [2.74, 2.98], "Cl2–Al(s)": [2.37]}, "own_bonds_Å": {"Al1–Cl2": 2.81}, "bader_charge_e": 0.39, "bader_charges_e": {"Al1": 1.14, "Cl2": -0.75}, "work_function_eV": {"clean": 5.05, "with_it": 4.77}, "d_band_centre_of_the_bonded_atoms_when_clean_eV": -1.61, "largest_move_of_a_slab_atom_Å": 0.13, "wavenumbers_cm-1": "96i 45 138 195 210 288", "structure_Å": "Al1 0.00 0.00 1.77; Cl2 2.27 -1.62 2.11; Al(s) 1.62 -1.14 -0.12; Al(s) -1.93 1.37 -0.04; Rh(s) 0.72 1.33 -0.11; Rh(s) -1.01 -1.11 -0.11"}}, "notes": ["No barrier was sought between the gas and its adsorbed state."], "run_times": ["a search for a fragment's poses with the learned potential PET-MAD (66 atoms): 91 s on 16 vCPUs (AMD EPYC).", "a search for a step's saddles with the learned potential PET-MAD (66 atoms): 384 s on 16 vCPUs (AMD EPYC).", "rev-vdW-DF2 search for a saddle and its ends in our DFT code, with the learned potential PET-MAD choosing the steps, 2 runs (66 atoms): 225 to 321 s each on 16 vCPUs (AMD EPYC).", "rev-vdW-DF2 relaxation of a slab in our DFT code (64 atoms): 21 s on 16 vCPUs (AMD EPYC).", "rev-vdW-DF2 single point on a slab in our DFT code, with a search for lower electronic states, 3 runs (64 to 66 atoms): 12 to 139 s each on 16 vCPUs (AMD EPYC).", "r²SCAN+rVV10 single point on a slab in our DFT code, with a search for lower electronic states, 2 runs (64 to 66 atoms): 55 to 120 s each on 16 vCPUs (AMD EPYC, Intel Xeon).", "optB88-vdW single point on a slab in our DFT code, with a search for lower electronic states, 2 runs (64 to 66 atoms): 19 to 44 s each on 16 vCPUs (AMD EPYC, Intel Xeon).", "RPBE single point on a slab in our DFT code, with a search for lower electronic states, 2 runs (64 to 66 atoms): 15 to 16 s each on 16 vCPUs (AMD EPYC).", "searches for saddles and their ends with a learned potential, and not DFT (66 atoms): 15 s on one shared H100.", "rev-vdW-DF2 force constants of an adsorbate by finite differences in our DFT code (66 atoms): 139 s on 16 vCPUs (Intel Xeon)."]}